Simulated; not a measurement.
{"formula": "Ba2MgPd3Sn4", "space_group": "P-4m2", "property": "Bader charges", "method": {"name": "r²SCAN, with Bader's analysis of the density", "program": "our DFT code", "known_error": "In our tests on over 100 crystals, our DFT code's and VASP's mean charges of an element differed by 0.01 e in the median, and by about 0.3 e at most, in perchlorates, where our DFT code's match a calculation with all the electrons."}, "notes": ["Sites are numbered by element in the order of the structure's list, and are given only where an element's atoms differ by 0.05 e or more.", "A Bader charge is not an oxidation state: in a salt it's usually smaller, and in an alloy it also counts how the atoms share the space.", "Our own script averages the atoms' charges, and gives any maximum of the density on a bond between two like atoms of a non-metal or metalloid to those atoms.", "Electrons between the atoms, as in an electride, count as an atom's unless the density has a maximum there.", "The values leave out spin–orbit coupling."], "values": {"mean_charges_e": {"Ba": 1.26, "Mg": 1.46, "Pd": -0.89, "Sn": -0.32}, "charges_of_unlike_sites_e": {"Sn1": 0.19, "Sn2": 0.2, "Sn3": -0.84}, "mean_basin_volumes_Å3": {"Ba": 26.9, "Mg": 7.7, "Pd": 25.2, "Sn": 29.1}}, "structure": {"cell": {"a": 4.74, "c": 11.294}, "sites": [["Ba", "2g", 0, 0.5, 0.252], ["Mg", "1a", 0, 0, 0], ["Pd", "1b", 0.5, 0.5, 0], ["Pd", "2g", 0, 0.5, 0.6207], ["Sn", "1c", 0.5, 0.5, 0.5], ["Sn", "1d", 0, 0, 0.5], ["Sn", "2g", 0, 0.5, 0.8637]], "relaxed_in": "r²SCAN", "starting_structure": "a calculated one from the Alexandria database"}, "ground_state": {"method": "r²SCAN", "program": "our DFT code", "energy_above_hull_meV_per_atom": 60, "magnetic_order": "none"}, "run_times": {"this_property": ["Our DFT code, r²SCAN single point with Bader charges (10 atoms, 384 k-points): 45 s on 4 vCPUs (AMD EPYC)."]}}